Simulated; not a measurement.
{"material": "P6₃/mmc Ti₂AlN(10-10) on P6₃/mmc Nb₂AlC(10-10)", "family": "joints between two conductors", "design": {"substrate": "Nb2AlC", "film": "Ti2AlN", "fit": 1}, "method": "One abrupt interface between two stoichiometric slabs in vacuum, at 0 K, with the film strained to the substrate. Each crystal was relaxed beforehand in r²SCAN+rVV10 in VASP. The learned potential PET-MAD ranked its faces and endings, and with D3 chose the arrangement, and but for a ferromagnet set the film's thinning and inner displacements and each slab's far face, which DFT holds as they are. r²SCAN+rVV10 in our DFT code (PAW, 480 eV, dipole correction) relaxed up to 6 Å on each side of the interface, and the same atoms of each slab alone, for up to three pairs of endings. The values are those of the pair with the highest work of separation less what its two cuts cost in the potential.", "check_against_measurements": {"summary": "The works were compared with published values for 30 pairs. The 6 pairs of solid elements, whose values rest on estimated surface energies, were 0.27 J/m² off (root mean square), but the 24 of a metal on a carbide, nitride or boride, mostly measured as liquid drops and then raised by 28% (the median by which the solid metals' calculated surface energies exceed their liquids' measured surface tensions), were 1.3 J/m² too high on average, and their differences hardly beat predicting none (1.15 against 1.26 J/m²). The work functions of 41 faces, nearly all of elements, were 0.31 eV off, and 0.11 eV too low on average. Works between other compounds, and the distance, are unchecked. About a fifth of the library was added after this comparison: most of its magnets, ordered alloys and semimetals, every crystal of over 24 atoms, and those with Pr, Nd or a noble gas.", "properties": {"work of separation": {"bar": "missed, with an error in a change of 1.18 J/m², against a bar of 0.45 and 1.44 for predicting no change", "least_change_taken_as_resolved": "1.45 J/m²"}, "contact potential": {"bar": "missed, with an error in a change of 0.41 eV, against a bar of 0.30 and 0.82 for predicting no change", "least_change_taken_as_resolved": "0.45 eV"}}}, "warnings": ["Nothing tests whether the two crystals would react, or whether this interface could be grown. Other faces, endings or oxygen contents can give very different values."], "substrate": {"formula": "Nb2AlC", "space_group": "P6_3/mmc", "lattice_lengths_A": [3.097, 3.097, 13.922], "face": "(10-10)", "cells_in_the_ending": 1, "outer_planes_before_relaxing": "Al, Nb₂ at 0.9 Å, C₂ at 1.8 Å, Nb₂Al at 2.7 Å", "bare_work_function_eV": 4.15}, "film": {"formula": "Ti2AlN", "space_group": "P6_3/mmc", "lattice_lengths_A": [2.975, 2.975, 13.605], "face": "(10-10)", "cells_in_the_ending": 1, "outer_planes_before_relaxing": "Al, Ti₂ at 0.9 Å, N₂ at 1.7 Å, Ti₂Al at 2.6 Å", "bare_work_function_eV": 3.99}, "fit": "1 cell of Ti₂AlN(10-10) on 1 of Nb₂AlC(10-10), with [1-210] along [1-210], in 43.1 Å² and 80 atoms; the film is strained by +4.1% and +2.3% in the plane and −0.9% along its normal", "values": {"work_of_separation_J_per_m2": 4.49, "shortest_distance_across_A": 2.11, "contact_potential_eV": -0.16}, "standard_errors": {}, "definitions": {"work_of_separation_J_per_m2": "The energy to part the interface into two relaxed slabs, with the film still strained.", "shortest_distance_across_A": "The shortest distance between an atom of the substrate and one of the film.", "contact_potential_eV": "The film's work function less the substrate's, on the bare faces that join."}, "search": ["the learned potential PET-MAD, with D3's dispersion, relaxed 32 placings, and has a work of separation of 4.84 J/m² for this one", "Nb₂AlC ends, before relaxing and in one cell of its face, in Al, Nb₂ at 0.9 Å, C₂ at 1.8 Å, Nb₂Al at 2.7 Å", "Ti₂AlN ends, before relaxing and in one cell of its face, in Al, Ti₂ at 0.9 Å, N₂ at 1.7 Å, Ti₂Al at 2.6 Å"], "other_endings": [], "bonding": "shortest distance across 2.11 Å (Ti–C, the film's atom first); contacts within 1.17 times their covalent radii and 0.7 Å of both atoms' shortest: Ti–C 4.6 per nm² at 2.11 Å, N–Nb 4.6 per nm² at 2.15 Å, Ti–Al 4.6 per nm² at 2.85 Å, Al–Nb 4.6 per nm² at 2.89 Å", "structure": {"cell_A": [[3.097, 0.0, 0.0], [0.0, 13.922, 0.0], [0.0, 0.0, 40.32]], "symbols": "Al Nb Nb C C Nb Nb Al Nb Nb Al C C Nb Nb Al Nb Nb Al C C Nb Nb Al Nb Nb Al C C Nb Nb Al Nb Nb Al C C Nb Nb Al Al Ti Ti N N Ti Ti Al Ti Ti Al N N Ti Ti Al Ti Ti Al N N Ti Ti Al Ti Ti Al N N Ti Ti Al Ti Ti Al N N Ti Ti Al", "substrate_atoms": 40, "positions_from_the_learned_potential_A": [[3.1, 10.44, 7.11], [1.55, 8.15, 7.74], [1.55, 12.73, 7.74], [3.1, 0.14, 8.33], [0.0, 6.8, 8.33], [1.55, 5.73, 9.36], [1.55, 1.22, 9.36], [1.55, 10.44, 9.43], [0.0, 8.19, 10.23], [0.0, 12.69, 10.24], [0.0, 3.48, 10.3], [1.55, 0.02, 11.14], [1.55, 6.94, 11.14], [0.0, 5.71, 12.03], [3.1, 1.25, 12.03], [3.09, 10.44, 12.0], [1.55, 8.21, 12.9], [1.55, 12.67, 12.9], [1.55, 3.48, 12.9], [3.1, 0.0, 13.8], [3.1, 6.96, 13.8], [1.55, 5.71, 14.69], [1.55, 1.25, 14.69], [1.55, 10.44, 14.69], [0.0, 8.21, 15.58], [0.0, 12.68, 15.58], [3.09, 3.48, 15.58], [1.55, 13.92, 16.47], [1.55, 6.97, 16.47], [0.0, 5.72, 17.36], [3.1, 1.24, 17.37], [3.09, 10.44, 17.35], [1.55, 8.21, 18.25], [1.55, 12.67, 18.25], [1.55, 3.48, 18.24], [0.0, 13.89, 19.14], [0.0, 6.99, 19.14], [1.55, 5.74, 20.01], [1.55, 1.21, 20.02], [3.09, 3.48, 20.89], [1.55, 3.47, 33.21], [0.01, 5.74, 32.55], [0.0, 1.2, 32.55], [1.55, 0.01, 31.97], [1.55, 6.93, 31.97], [3.1, 8.04, 31.09], [0.0, 12.82, 31.1], [3.1, 3.47, 30.88], [1.55, 5.76, 30.17], [1.55, 1.18, 30.17], [1.55, 10.44, 30.26], [3.1, 13.9, 29.37], [3.1, 6.97, 29.36], [1.55, 8.12, 28.52], [1.55, 12.75, 28.52], [1.55, 3.47, 28.45], [3.1, 5.8, 27.67], [3.09, 1.15, 27.68], [3.09, 10.44, 27.69], [1.55, 13.92, 26.83], [1.55, 6.95, 26.83], [3.09, 8.13, 25.99], [3.1, 12.75, 25.99], [3.09, 3.47, 25.95], [1.55, 5.8, 25.12], [1.55, 1.15, 25.13], [1.55, 10.44, 25.15], [3.1, 13.91, 24.29], [3.1, 6.97, 24.28], [1.55, 8.14, 23.45], [1.55, 12.74, 23.45], [1.55, 3.48, 23.42], [3.1, 5.8, 22.58], [3.09, 1.16, 22.58], [3.09, 10.44, 22.59], [1.55, 13.87, 21.75], [1.55, 7.0, 21.75], [3.1, 8.15, 20.89], [0.0, 12.73, 20.89], [1.55, 10.44, 20.04]], "relaxed_positions_A": [[3.1, 10.44, 7.11], [1.55, 8.15, 7.74], [1.55, 12.73, 7.74], [3.1, 0.14, 8.33], [0.0, 6.8, 8.33], [1.55, 5.73, 9.36], [1.55, 1.22, 9.36], [1.55, 10.44, 9.43], [0.0, 8.19, 10.23], [0.0, 12.69, 10.24], [0.0, 3.48, 10.3], [1.55, 0.02, 11.14], [1.55, 6.94, 11.14], [0.0, 5.71, 12.03], [3.1, 1.25, 12.03], [3.09, 10.44, 12.0], [1.55, 8.21, 12.9], [1.55, 12.67, 12.9], [1.55, 3.48, 12.9], [3.1, 0.0, 13.8], [3.1, 6.96, 13.8], [1.55, 5.71, 14.69], [1.55, 1.25, 14.69], [1.55, 10.44, 14.69], [-0.0, 8.2, 15.58], [-0.0, 12.68, 15.58], [3.1, 3.48, 15.6], [1.55, 13.91, 16.48], [1.55, 6.97, 16.48], [-0.0, 5.73, 17.38], [3.1, 1.23, 17.38], [3.1, 10.44, 17.38], [1.55, 8.22, 18.27], [1.55, 12.67, 18.27], [1.55, 3.48, 18.27], [-0.0, 13.89, 19.16], [-0.0, 6.99, 19.16], [1.55, 5.74, 20.04], [1.55, 1.22, 20.04], [3.1, 3.48, 20.93], [1.55, 3.48, 33.22], [0.01, 5.75, 32.55], [0.0, 1.21, 32.56], [1.55, 0.01, 31.98], [1.55, 6.94, 31.98], [3.1, 8.05, 31.1], [0.0, 12.83, 31.1], [3.1, 3.48, 30.88], [1.55, 5.77, 30.18], [1.55, 1.19, 30.18], [1.55, 10.44, 30.26], [3.1, 13.9, 29.37], [3.1, 6.97, 29.37], [1.55, 8.12, 28.53], [1.55, 12.75, 28.53], [1.55, 3.48, 28.46], [3.1, 5.8, 27.68], [3.09, 1.15, 27.68], [3.1, 10.44, 27.69], [1.55, 13.92, 26.84], [1.55, 6.96, 26.83], [3.1, 8.14, 26.0], [3.1, 12.74, 26.0], [3.1, 3.48, 25.93], [1.55, 5.79, 25.13], [1.55, 1.16, 25.13], [1.55, 10.44, 25.19], [3.1, 13.91, 24.3], [3.1, 6.97, 24.3], [1.55, 8.14, 23.47], [1.55, 12.74, 23.47], [1.55, 3.48, 23.42], [3.1, 5.79, 22.61], [3.1, 1.17, 22.61], [3.1, 10.44, 22.65], [1.55, 13.88, 21.78], [1.55, 7.0, 21.77], [3.1, 8.16, 20.92], [-0.0, 12.72, 20.93], [1.55, 10.44, 20.12]], "largest_force_eV_per_A": 0.034}, "run_times": ["structure search with the learned potential PET-MAD and D3 (80 atoms): 171 s on 16 vCPUs (AMD EPYC).", "r²SCAN+rVV10 relaxation of a slab in our DFT code, 3 runs (40 to 80 atoms): 38 to 91 s each on 16 vCPUs (AMD EPYC).", "r²SCAN+rVV10 single point of a slab in our DFT code, 3 runs (40 to 80 atoms): 17 to 85 s each on 16 vCPUs (AMD EPYC)."]}